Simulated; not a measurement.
{"formula": "Dy2O3", "space_group": "Ia-3", "property": "a dopant's or impurity's charge states, levels and formation energy", "of": {"defect": "interstitial H"}, "series": ["Guests between the atoms in Dy2O3 (Ia-3)", "H between the atoms in different crystals"], "results": {"r²SCAN": {"method": {"name": "r²SCAN supercell at one k-point, searched from several starting structures in PBEsol, corrected for its size, and set against HSE06's band edges, with the energies of the states that are stable or nearly so from a larger supercell of 160 atoms", "program": "VASP 6.6.1 for the supercells and the alignment of the band edges, and our DFT code for the host's permittivities, gap in HSE06 and competing phases, with our own scripts for the search, the relaxations and the size correction", "known_error": "As it's run here, 10 levels of interstitial hydrogen were 0.07 eV from measured ones on average, or 25% of their mean depth, and mostly too deep. The tests of the method as it's run here weren't blind: the calculation, and our rules for which values count, were refined after results on those cases had been seen, though nothing was fitted to them. With earlier builds and no larger supercell, a blind test passed our mark on hydrogen in eight semiconductors, whose depths were 0.07 eV from measured ones on average (17% of the mean depth). In wide gaps hydrogen came out deep where a shallow state is also seen. Formation energies were checked only for 8 interstitial 3d metals in Si, and were 0.43 eV (16%) from measured ones on average, and mostly too low.", "formation_energies": "They are VASP's, all lowered by 0.03 eV, which is our DFT code's difference from it on single points at a charge of +1, each with its own elements. That is because VASP's PAW files here are lighter. For these runs in our DFT code, VASP's structures were stretched evenly by 0.67% in length, to its own lattice for this crystal."}, "values": {"host_band_gap_in_HSE06_eV": 5.45, "stable_charges": [1, -1], "further_charges_may_be_stable": true, "transition_levels": [{"charges": "+1/-1", "above_valence_band_eV": 3.36, "below_conduction_band_eV": 2.09}], "formation_energy_with_fermi_level_at_valence_band_top_eV": {"+1": -1.99, "-1": 4.72}, "formation_energy_with_fermi_level_in_mid_gap_eV": 0.73, "growth_for_these_energies": {"favours_the_defect": "most", "chemical_potentials_from_elements_at_0_K_eV": {"H": -0.71}, "in_equilibrium_with": ["H₂ gas at 1000 K and 1 bar"]}}, "bader_charges": {"method": "Bader's partition of r²SCAN's density in our DFT code, on VASP's structures and spins, in units of e. They are usually much smaller than formal charges. For these runs in our DFT code, VASP's structures were stretched evenly by 0.67% in length, to its own lattice for this crystal.", "by_the_cell's_charge": {"+1": {"guest": 0.57, "nearest_neighbours": [{"element": "O", "count": 1, "mean_charge": -1.38, "in_the_perfect_crystal": -1.44}]}, "−1": {"guest": -0.65, "nearest_neighbours": [{"element": "Dy", "count": 4, "mean_charge": 2.15, "in_the_perfect_crystal": 2.16}, {"element": "O", "count": 6, "mean_charge": -1.43, "in_the_perfect_crystal": -1.44}]}}}, "second_code": {"method": "Our DFT code repeated the stable states in r²SCAN as single points on VASP's structures and spins, with its own PAW files and its own energies of the elements. It then searched each for a lower electronic state, with the spin free and the atoms held. The structures, the band edges, any change in a larger supercell and any hydrogen-like estimate are taken from the first calculation, so those aren't checked. For these runs in our DFT code, VASP's structures were stretched evenly by 0.67% in length, to its own lattice for this crystal.", "formation_energy_from_the_elements_in_mid_gap": {"VASP_eV": 0.06, "dft_eV": 0.02}, "search_by_charge": {"+1": "It found no state more than 0.05 eV lower.", "−1": "It found no state more than 0.05 eV lower."}}}, "HSE06": {"method": {"name": "HSE06 supercell at one k-point, with the atoms relaxed from where r²SCAN left them after a search in PBEsol, and corrected for its size, with r²SCAN's changes of energy in a larger supercell of 160 atoms", "program": "Our DFT code, after the semilocal runs in VASP 6.6.1, with our own scripts for the search, the relaxations and the size correction", "known_error": "As it's run here, 10 levels of interstitial hydrogen were 0.06 eV from measured ones on average, or 23% of their mean depth. The tests of the method as it's run here weren't blind: the calculation, and our rules for which values count, were refined after results on those cases had been seen, though nothing was fitted to them. With an earlier build of VASP, no larger supercell and the atoms held, a blind test passed our mark on hydrogen in eight semiconductors, whose depths were 0.09 eV from measured ones on average (20% of the mean depth). In wide gaps hydrogen came out deep where a shallow state is also seen."}, "values": {"host_band_gap_eV": 5.46, "stable_charges": null, "transition_levels": [{"charges": "+1/-1", "above_valence_band_eV": null, "below_conduction_band_eV": null}]}}, "DD-RSH-CAM": {"method": {"name": "DD-RSH-CAM supercell at one k-point, with the atoms relaxed from where r²SCAN left them after a search in PBEsol, and corrected for its size, with r²SCAN's changes of energy in a larger supercell of 160 atoms", "program": "Our DFT code, after the semilocal runs in VASP 6.6.1, with our own scripts for the search, the relaxations and the size correction", "known_error": "As it's run here, 10 levels of interstitial hydrogen were 0.18 eV from measured ones on average, or 67% of their mean depth, and mostly too deep. We count that as a miss. The tests of the method as it's run here weren't blind: the calculation, and our rules for which values count, were refined after results on those cases had been seen, though nothing was fitted to them. With an earlier build of VASP, no larger supercell and the atoms held, a blind test passed our mark on hydrogen in eight semiconductors, whose depths were 0.13 eV from measured ones on average (29% of the mean depth). In wide gaps hydrogen came out deep where a shallow state is also seen."}, "values": {"host_band_gap_eV": 6.73, "stable_charges": null, "transition_levels": [{"charges": "+1/-1", "above_valence_band_eV": null, "below_conduction_band_eV": null}]}}}, "agreement": "This defect has settled charges or levels only in r²SCAN, so no other functional confirms them.", "formation_energy_from_the_elements_in_mid_gap": {"about": "The guest comes from its element at 0 K, and any atom that it replaces returns to its own, so no compound limits their chemical potentials. The Fermi level is in the middle of HSE06's gap, and each method has its own lowest charge there. The elements have r²SCAN's structures and magnetic orders in each method, but for weak moments and moves worth under 0.05 eV, and any change that r²SCAN found in a larger supercell is added in each. Unless it's noted otherwise, the r²SCAN and rev-vdW-DF2 values are VASP's, shifted by our DFT code's difference from it on single points in r²SCAN. The HSE06 value comes from the same code and supercells as its levels, with no dispersion forces. The rev-vdW-DF2 value comes from single points in VASP on r²SCAN's structures and spins, at each charge within 0.5 eV of the lowest in r²SCAN. HSE06's and rev-vdW-DF2's formation energies haven't been checked against measurements.", "r²SCAN": {"program": "VASP, shifted towards our DFT code", "charge": 1, "energy_eV": 0.02}, "HSE06": {"no_value": "It isn't settled in this method."}, "rev-vdW-DF2": {"program": "VASP, shifted towards our DFT code", "charge": 1, "energy_eV": 0.12}, "agreement": {"on_the_sign": "too near zero to tell", "spread_eV": 0.1}}, "explaining_quantities": {"about": "These are for the first supercell, and the charges that came out stable, except those whose energy is only an estimate. Each functional relaxes from the last one's structure, and stops once it's predicted to gain under 8 meV more (16 in r²SCAN, after its first step), so distances may be a few hundredths of an Å off its own minimum, or still the last one's. One k-point can split bonds that should be equal, by as much as 6% for a soft centre in a narrow gap, and so a splitting of that size doesn't show a real distortion. A guest's move off its site may be false too. Orbitals are Kohn–Sham ones at the supercell's one k-point, which misses the band edges, and count from that functional's own valence-band top with no correction for the cell's charge, so they aren't transition levels. The nearest atoms needn't all be bonded.", "host_band_edges_on_r²SCAN's_structure_with_the_mean_potentials_aligned": {"r²SCAN": {"valence_band_top_eV": 0.0, "conduction_band_bottom_eV": 4.52}, "HSE06": {"valence_band_top_eV": -0.75, "conduction_band_bottom_eV": 4.7}}, "host_static_permittivity_in_r²SCAN_principal_values": [12.7, 12.7, 12.7], "r²SCAN": {"moments_and_shares": "within VASP's atomic spheres", "by_charge": {"+1": {"no_atom_moved_in_this_functional": true, "nearest_atoms_Å": {"O": [1.01, 1.79], "Dy": [2.29, 2.7]}, "largest_move_of_a_host_atom_Å": 0.31, "the_cell's_moment_μB": 0, "highest_filled_orbital": {"eV": -0.06, "percent_on_the_guest": 0}, "lowest_empty_orbital": {"eV": 4.86, "percent_on_the_guest": 0}}, "-1": {"no_atom_moved_in_this_functional": true, "nearest_atoms_Å": {"Dy": [2.29, 2.31, 2.31, 2.31], "O": [2.52, 2.52, 2.53, 2.57, 2.57, 2.58]}, "largest_move_of_a_host_atom_Å": 0.2, "the_cell's_moment_μB": 0, "highest_filled_orbital": {"eV": 0.74, "percent_on_the_guest": 21}, "lowest_empty_orbital": {"eV": 4.97, "percent_on_the_guest": 0}}}}, "HSE06": {"moments_and_shares": "Hirshfeld's and Voronoi's, in our DFT code", "by_charge": {"+1": {"is_settled": false, "nearest_atoms_Å": {"O": [0.99, 1.81], "Dy": [2.29, 2.69]}, "largest_move_of_a_host_atom_Å": 0.3, "the_cell's_moment_μB": 0, "highest_filled_orbital": {"eV": -0.07, "percent_on_the_guest": 0}, "lowest_empty_orbital": {"eV": 5.82, "percent_on_the_guest": 2}}, "-1": {"is_settled": false, "nearest_atoms_Å": {"Dy": [2.29, 2.3, 2.3, 2.3], "O": [2.53, 2.53, 2.53, 2.59, 2.59, 2.59]}, "largest_move_of_a_host_atom_Å": 0.22, "the_cell's_moment_μB": 0, "highest_filled_orbital": {"eV": 0.79, "percent_on_the_guest": 39}, "lowest_empty_orbital": {"eV": 5.92, "percent_on_the_guest": 1}}}}, "DD-RSH-CAM": {"moments_and_shares": "Hirshfeld's and Voronoi's, in our DFT code", "by_charge": {"+1": {"is_settled": false, "nearest_atoms_Å": {"O": [0.97, 1.82], "Dy": [2.29, 2.68]}, "largest_move_of_a_host_atom_Å": 0.31, "the_cell's_moment_μB": 0, "highest_filled_orbital": {"eV": -0.07, "percent_on_the_guest": 0}, "lowest_empty_orbital": {"eV": 7.12, "percent_on_the_guest": 2}}, "-1": {"is_settled": false, "nearest_atoms_Å": {"Dy": [2.3, 2.3, 2.31, 2.31], "O": [2.52, 2.53, 2.53, 2.59, 2.59, 2.59]}, "largest_move_of_a_host_atom_Å": 0.2, "the_cell's_moment_μB": 0, "highest_filled_orbital": {"eV": 1.08, "percent_on_the_guest": 46}, "lowest_empty_orbital": {"eV": 7.23, "percent_on_the_guest": 1}}}}}, "structure": {"host": {"relaxed_in": "r²SCAN", "relaxed_by": "VASP 6.6.1", "cell": {"a": 10.599}, "sites": [["Dy", "8a", 0, 0, 0], ["Dy", "24d", 0.2823, 0, 0.25], ["O", "48e", 0.0986, 0.1412, 0.6295]], "starting_structure": "a calculated one from the Materials Project"}, "defect_in_r²SCAN": {"supercell_vectors_Å": [[0.0, 0.0, -10.599], [0.0, 10.599, 0.0], [10.599, 0.0, 0.0]], "the_16_nearest_atoms_from_the_guest_by_charge_Å": {"+1": [["O", 0.64, -0.7, 0.34], ["O", -1.17, 1.28, 0.44], ["Dy", -0.26, 0.28, 2.25], ["Dy", 2.51, -0.07, -0.99], ["Dy", -0.24, -2.5, -1.0], ["O", 1.27, 1.52, -1.95], ["O", -1.71, -1.06, -1.95], ["O", 1.17, -1.37, -2.41], ["Dy", -0.22, 2.9, -0.92], ["Dy", -2.88, 0.56, -0.92], ["Dy", -0.22, 0.24, -3.23], ["O", -1.6, 1.83, -2.4], ["O", -1.61, -1.37, 2.93], ["O", 1.15, 1.87, 2.93], ["O", 1.27, -1.03, 3.31], ["Dy", 2.12, -2.44, 1.78]], "-1": [["Dy", -1.32, -1.32, -1.32], ["Dy", 1.14, 1.49, -1.34], ["Dy", -1.34, 1.13, 1.49], ["Dy", 1.49, -1.35, 1.14], ["O", -0.44, 2.48, -0.04], ["O", 2.49, -0.05, -0.44], ["O", -0.04, -0.44, 2.49], ["O", -2.57, 0.08, -0.05], ["O", 0.08, -0.05, -2.57], ["O", -0.05, -2.57, 0.08], ["O", 0.08, 2.48, 2.81], ["O", 2.48, 2.81, 0.08], ["O", 2.81, 0.08, 2.48], ["O", -2.79, -0.38, -2.91], ["O", -0.07, 2.81, -2.91], ["O", -2.91, -2.79, -0.38]]}}}, "notes": {"on all the methods": ["Charges from +1 to −1 were calculated, in a supercell of 80 atoms whose images lie 10.6 Å apart. There, at one mean-value k-point, away from Γ, VASP relaxed 32 defect structures with PBEsol, and then, with r²SCAN, the best at each charge that the defect held. A relaxation stops, often at its first step in the second functional, once it is predicted to gain under 4 meV more in the first or 8 meV in the second (16 after its first step), and that gain is counted. One that runs out of steps may have up to 50 meV left. The size correction (after Kumagai and Oba) uses a static permittivity of 12.7. Of the structures in PBEsol, 16 began from random places, at charges of +1 and −1. Where PBEsol left other forms near the best there, the lowest few were relaxed in r²SCAN too. Last, three in PBEsol began from the best structure of a nearby charge. That stage found no clearly lower state that is counted.", "Only its likeliest places and some random ones were calculated, so a lower one may have been missed.", "Only the nearest neighbours are listed, so longer bonds may be left out.", "Every value leaves out spin–orbit coupling, which in r²SCAN narrows the host's gap by 0.02 eV (0%).", "The host was relaxed with its symmetry kept. On a coarser k-mesh that both codes took, VASP's gap with the supercell's PAW files differs from our DFT code's in HSE06 by +0.041 eV (+0.7%), and in DD-RSH-CAM by +0.044 eV (+0.7%). The conduction-band bottom is set by our DFT code's gap, so depths below it from VASP's cells would change by as much against VASP's own.", "DD-RSH-CAM's share of exact exchange comes from the electronic permittivity in r²SCAN, and wasn't made self-consistent. Fitted to the screening in the random-phase approximation on r²SCAN's bands, its inverse range is 1.41 Å⁻¹.", "The search can still miss a lower structure. In 91 settled defects of a random sample, twelve further random starting structures at each charge that they held lowered the least energy at some Fermi level by over 0.1 eV in 11, in r²SCAN's first supercell. The median of those falls was 0.4 eV (17% of the gap), and the largest 1.9 eV. Counting unstable charges too, 27 of 424 states fell by over 0.1 eV. This record's values include no such further random structures.", "Our DFT code ran the hybrids, and any G₀W₀, on VASP's lattice, where its own r²SCAN has this crystal under a pressure of 3.3 GPa. ", "To scale any error here, 0.1 eV is 1.8% of this crystal's gap in HSE06. The tests and other runs of ours that the methods' notes cite mostly used earlier builds of the programs."], "on r²SCAN": ["Aligned by the mean electrostatic potential, HSE06's valence-band top lies 0.75 eV below r²SCAN's, and its conduction-band bottom 0.18 eV above r²SCAN's, whose gap is 4.52 eV with the supercell's settings. The 4f electrons of Dy are held in the core, so any band edge, level or trapping that they would bring is left out. Unless it is said below, a deep level stays put while those edges move, so its depth changes by that edge's shift.", "With r²SCAN, VASP also relaxed the states that are stable or nearly so in a larger supercell, of 160 atoms whose images lie 15.0 Å apart, and corrected them likewise. That changed their energies by +0.01 eV at +1 and −0.04 eV at −1. The results include those changes, while the structures are the first cell's. Any other charge takes the change of the nearest one that was repeated. Counting from the valence-band top, the first cell alone gave (+1/−1) unsettled at 3.38 eV.", "The level (+1/−1) is where those two charges cross, but the charge 0 may be stable between them, since the search for a trapped electron found, as its lowest, one that has at most a quarter of its orbital on any one atom, and whose depth this method can't give. Such a carrier can still be a small polaron that one atom shares with its neighbours. By r²SCAN or r²SCAN+rVV10, with the self-interaction taken out, most that we examined had over two thirds of their orbital on seven atoms. The charge of −1 may not be stable at all, since the state at a charge of 0 may lie lower.", "At a charge of +1, it has 1 O at 1.01 Å. At a charge of −1, it has 4 Dy at 2.30 Å and 6 O at 2.52 to 2.58 Å.", "These further numbers aren't settled. A state at a charge of 0 isn't counted, since a carrier might trap itself more deeply. If it is counted, then by r²SCAN's own states, at +1, 0 and −1, the metastable (+1/0) lies 0.66 eV below the conduction-band bottom. At a charge of 0 the search for a trapped electron found one that is bound by 0.74 eV, but only 21% of it lies on its leading atom. The distortion that traps the electron costs 4.14 eV, so that its light would peak at 0.57 eV.", "H₂ is taken as no richer than at 1000 K and 1 bar, and all else is at 0 K. With the Fermi level less than 1.99 eV above the valence-band top, or less than 0.73 eV below the conduction-band bottom, its energy is below zero, so it would form until it had pushed the Fermi level back.", "HSE06 often makes so wide a gap too narrow, by a few tenths of an eV or, in the widest, by over 2 eV, so levels may lie further from one edge or both than is given, and one just inside the true gap may be missed. The edges' error also passes into the formation energies of charged states, and of those with a shallow or localised carrier.", "The chemical potentials rest on energies at 0 K in r²SCAN, by our DFT code, of the elements, the host and any competing phases, each relaxed within its symmetry and searched for lower magnetic states in small cells. Those phases were picked from lists of known and predicted crystals by earlier calculations and learned potentials' estimates, so one may have been missed. Unmeasured cells that seem to be only the host with a little of the guest weren't counted.", "In our DFT code's runs too the 4f electrons of Dy were held in the core, which can put a potential that is counted from the metal some tenths of an eV off."], "on HSE06": ["Our DFT code then relaxed the perfect cell and three of the defect's structures in HSE06, on the same lattice. The perfect cell's atoms hardly moved. The valence-band top and the gap of 5.46 eV are HSE06's by our DFT code for the crystal's own cell, whose atoms were relaxed likewise, but on a k-mesh and with its symmetry kept. That widened the gap by 0.01 eV. The 4f electrons of Dy are held in the core, so any band edge, level or trapping that they would bring is left out.", "At each structure's end our DFT code searched for a lower electronic state, with the net spin free. The atoms were held in that search, so it can miss a state that is lower only once they have moved. For the states that count it found none more than 0.03 eV lower.", "With r²SCAN, VASP also relaxed the states that are stable or nearly so in a larger supercell, of 160 atoms whose images lie 15.0 Å apart, and corrected them likewise. That changed their energies by +0.01 eV at +1 and −0.04 eV at −1. HSE06 wasn't run in that cell, and its energies at those charges are given the same changes. Any other charge takes the change of the nearest one that was repeated.", "As the Fermi level rises through the gap, the defect's charge seems to go from +1 to −1. (+1/−1) isn't settled: at a charge of 0, the search for a trapped electron found, as its lowest, one that has at most a quarter of its orbital on any one atom, and whose depth this method can't give. Such a carrier can still be a small polaron that one atom shares with its neighbours. By r²SCAN or r²SCAN+rVV10, with the self-interaction taken out, most that we examined had over two thirds of their orbital on seven atoms. Whatever that state's energy, the charges +1 and −1 cross 3.42 eV above the valence-band top and 2.04 eV below the conduction-band bottom, so the donor level is at least that deep. The charge of −1 may not be stable at all, since the state at a charge of 0 may lie lower.", "Counting from the valence-band top, the study from r²SCAN's energies, in HSE06's gap of 5.45 eV on r²SCAN's structure, has (+1/−1) unsettled at 3.36 eV.", "At a charge of +1, it has 1 O at 0.99 Å. At a charge of −1, it has 4 Dy at 2.30 Å and 6 O at 2.53 to 2.59 Å.", "The defect's own relaxation in HSE06 gained 0.01 eV at +1 and 0.01 eV at −1.", "From H₂ gas at 1000 K and 1 bar, whatever else that would form, H⁺ costs −2.02 eV with the Fermi level at the valence-band top.", "These further numbers aren't settled. A state at a charge of 0 isn't counted, since a carrier is held only weakly or loosely, and a distortion that wasn't calculated might trap it. If it is counted, then by HSE06's own states, at +1, 0 and −1, the metastable (+1/0) lies 0.38 eV below the conduction-band bottom, and the uncounted state at a charge of 0 misses being stable by 1.66 eV.", "HSE06 often makes so wide a gap too narrow, by a few tenths of an eV or, in the widest, by over 2 eV, so levels may lie further from one edge or both than is given, and one just inside the true gap may be missed."], "on DD-RSH-CAM": ["Our DFT code then relaxed the perfect cell and three of the defect's structures in DD-RSH-CAM, on the same lattice. The perfect cell's atoms hardly moved. The valence-band top and the gap of 6.73 eV are DD-RSH-CAM's by our DFT code for the crystal's own cell, whose atoms were relaxed likewise, but on a k-mesh and with its symmetry kept. That narrowed the gap by 0.01 eV. The 4f electrons of Dy are held in the core, so any band edge, level or trapping that they would bring is left out. DD-RSH-CAM's share of exact exchange falls from 100% at short range to 25% at long range, which is the inverse of the crystal's electronic permittivity, and is half way between at 0.3 Å.", "At each structure's end our DFT code searched for a lower electronic state, with the net spin free. The atoms were held in that search, so it can miss a state that is lower only once they have moved. For the states that count it found none more than 0.03 eV lower.", "With r²SCAN, VASP also relaxed the states that are stable or nearly so in a larger supercell, of 160 atoms whose images lie 15.0 Å apart, and corrected them likewise. That changed their energies by +0.01 eV at +1 and −0.04 eV at −1. DD-RSH-CAM wasn't run in that cell, and its energies at those charges are given the same changes. Any other charge takes the change of the nearest one that was repeated.", "As the Fermi level rises through the gap, the defect's charge seems to go from +1 to −1. (+1/−1) isn't settled: at a charge of 0, the search for a trapped electron found, as its lowest, one that has at most a quarter of its orbital on any one atom, and whose depth this method can't give. Such a carrier can still be a small polaron that one atom shares with its neighbours. By r²SCAN or r²SCAN+rVV10, with the self-interaction taken out, most that we examined had over two thirds of their orbital on seven atoms. Whatever that state's energy, the charges +1 and −1 cross 4.41 eV above the valence-band top and 2.31 eV below the conduction-band bottom, so the donor level is at least that deep. The charge of −1 may not be stable at all, since the state at a charge of 0 may lie lower.", "Counting from the valence-band top, the study from r²SCAN's energies, in HSE06's gap of 5.5 eV, has (+1/−1) unsettled at 3.36 eV.", "At a charge of +1, it has 1 O at 0.97 Å. At a charge of −1, it has 4 Dy at 2.31 Å and 6 O at 2.52 to 2.59 Å.", "The defect's own relaxation in DD-RSH-CAM gained 0.03 eV at +1 and 0.00 eV at −1.", "From H₂ gas at 1000 K and 1 bar, whatever else that would form, H⁺ costs −3.11 eV with the Fermi level at the valence-band top.", "These further numbers aren't settled. A state at a charge of 0 isn't counted, since a carrier is held only weakly or loosely, and a distortion that wasn't calculated might trap it. If it is counted, then by DD-RSH-CAM's own states, at +1, 0 and −1, the metastable (+1/0) lies 0.50 eV below the conduction-band bottom, and the uncounted state at a charge of 0 misses being stable by 1.81 eV.", "In our tests on oxides of Zn, Cd or main-group metals, DD-RSH-CAM's gap was usually wider than the measured one, in nine of them by 0.7 eV on average. So this gap may be too wide, and levels may lie nearer one edge or both than is given."]}, "run_times": ["HSE06 single point, with a search for lower states, in our DFT code (80 atoms): 390 s on 8 vCPUs (AMD EPYC).", "HSE06 relaxation, with a search for lower states, in our DFT code, 4 runs (80 to 81 atoms): 262 to 1,091 s each on 8 vCPUs (AMD EPYC, Intel Xeon).", "HSE06 band edges of the host in our DFT code (40 atoms): 62 s on 16 vCPUs (AMD EPYC).", "HSE06 relaxation of the host's own cell in our DFT code (40 atoms): 125 s on 8 vCPUs (AMD EPYC).", "HSE06 band edges of the host in our DFT code (40 atoms): 200 s on 8 vCPUs (Intel Xeon).", "DD-RSH-CAM single point, with a search for lower states, in our DFT code (80 atoms): 574 s on 8 vCPUs (AMD EPYC).", "DD-RSH-CAM relaxation, with a search for lower states, in our DFT code, 4 runs (80 to 81 atoms): 232 to 2,225 s each on 8 vCPUs (AMD EPYC, Intel Xeon).", "DD-RSH-CAM band edges of the host in our DFT code (40 atoms): 78 s on 16 vCPUs (AMD EPYC).", "DD-RSH-CAM relaxation of the host's own cell in our DFT code (40 atoms): 244 s on 8 vCPUs (AMD EPYC).", "DD-RSH-CAM band edges of the host in our DFT code (40 atoms): 572 s on 8 vCPUs (Intel Xeon).", "HSE06 single point of a reference in our DFT code (2 atoms): 5 s on 8 vCPUs (AMD EPYC).", "DD-RSH-CAM single point of a reference in our DFT code (2 atoms): 8 s on 8 vCPUs (AMD EPYC).", "r²SCAN single point, with a search for lower states, in our DFT code, 3 runs (80 to 81 atoms): 59 to 175 s each on 8 vCPUs (AMD EPYC, Intel Xeon).", "r²SCAN single point of a reference in our DFT code (2 atoms): 4 s on 8 vCPUs (AMD EPYC)."]}